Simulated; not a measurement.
{"formula": "Sc2TiZnC", "space_group": "P4/mmm", "property": "plasma frequency and Fermi velocity", "method": {"name": "r²SCAN", "program": "The DFT code and BoltzTraP2 26.3.1", "known_error": "In our tests on 28 metals, its plasma frequencies missed the measured ones by 13% in the median and were mostly too high, most of all in the magnets Fe and FeSn, at 1.7 and 2.6 times the measured."}, "notes": ["BoltzTraP2 interpolated the bands from 14322 irreducible k-points. The sums over the Fermi surface are at 300 K, without spin–orbit coupling. The plasma frequency is Drude's, unscreened. All electrons are taken to have one mean free path λ, which isn't calculated. Correlations that make electrons heavier are left out.", "These are the figures of the magnetic order that is given, and can change much with that order."], "caution": "The crystal's structure or ground state is in some doubt; see the notes after the results.", "structure": {"cell": {"a": 4.474, "c": 4.185}, "sites": [["Sc", "2e", 0, 0.5, 0.5], ["Ti", "1a", 0, 0, 0], ["Zn", "1c", 0.5, 0.5, 0], ["C", "1b", 0, 0, 0.5]], "relaxed_in": "r²SCAN", "starting_structure": "a calculated one from the Alexandria database"}, "values": {"plasma_frequency_eV": 1.35, "rms_fermi_velocity_1e5_m_per_s": 1.76, "resistivity_times_mean_free_path_1e-16_ohm_m2": 52.1, "lowest_plasma_frequency_eV": 1.1, "highest_plasma_frequency_eV": 1.74, "resistivity_times_mean_free_path_along_best_axis_1e-16_ohm_m2": 31.6, "resistivity_times_mean_free_path_along_worst_axis_1e-16_ohm_m2": 76.9}, "ground_state": {"method": "r²SCAN", "program": "dft", "energy_above_hull_meV_per_atom": 81, "magnetic_order": "antiferromagnetic"}, "notes_on_the_results": {"notes": ["The plasma frequency is 1.10 eV in the ab plane and 1.74 along c, with a root mean square of 1.35. On their own k-mesh, these sums have 0.38 states per eV and atom at the Fermi level.", "The resistivity times λ is 76.9 × 10⁻¹⁶ Ω m² in the ab plane and 31.6 along c, with a harmonic mean of 52.1.", "The remaining notes are on the crystal's structure and ground state.", "Only some starts reach its moments, and DFT often gives such a metal moments that the real one lacks, so this one's may not be real."]}, "run_times": {"this_property": ["r²SCAN single point with band energies, 31 runs (10 atoms, 512 k-points, spin-polarised): from 10 s (bands at 58 k-points) to 83 s (bands at 1,056 k-points) on 16 vCPUs, summing to 17 min.", "BoltzTraP2, band interpolation and Boltzmann transport, 5 runs (10 atoms, 16 bands): from 4 s (58 irreducible k-points) to 39 s (2,040 irreducible k-points) on 4 vCPUs (AMD EPYC), summing to 63 s.", "BoltzTraP2, band interpolation and Boltzmann transport, 2 runs (10 atoms, 16 bands): 2.5 min (5,280 irreducible k-points) and 18 min (14,322 irreducible k-points) on 32 vCPUs (AMD EPYC).", "Together these used 16 vCPU-hours."]}}